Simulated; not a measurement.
{"formula": "Ba2GdCu3O7", "space_group": "Pmmm", "property": "Bader charges", "method": {"name": "r²SCAN, with Bader's analysis of the density", "program": "our DFT code", "known_error": "In our tests on over 100 crystals, our DFT code's and VASP's mean charges of an element differed by 0.01 e in the median, and by about 0.3 e at most, in perchlorates, where our DFT code's match a calculation with all the electrons."}, "notes": ["Sites are numbered by element in the order of the structure's list, and are given only where an element's atoms differ by 0.05 e or more.", "A Bader charge is not an oxidation state: in a salt it's usually smaller, and in an alloy it also counts how the atoms share the space.", "Our own script averages the atoms' charges, and gives any maximum of the density on a bond between two like atoms of a non-metal or metalloid to those atoms.", "Electrons between the atoms, as in an electride, count as an atom's unless the density has a maximum there.", "The remaining notes are on the crystal's structure and ground state.", "Without a U, r²SCAN can turn an insulating oxide or halide with moments into a metal.", "r²SCAN can give a metal moments that are too large, or that the real one lacks, and can choose the wrong order."], "structure": {"cell": {"a": 3.838, "b": 3.88, "c": 11.662}, "sites": [["Ba", "2q", 0, 0, 0.3187], ["Gd", "1a", 0, 0, 0], ["Cu", "1h", 0.5, 0.5, 0.5], ["Cu", "2t", 0.5, 0.5, 0.1479], ["O", "1d", 0.5, 0, 0.5], ["O", "2r", 0, 0.5, 0.1254], ["O", "2s", 0.5, 0, 0.1253], ["O", "2t", 0.5, 0.5, 0.3416]], "relaxed_in": "r²SCAN", "starting_structure": "a calculated one from the Materials Project"}, "values": {"mean_charges_e": {"Ba": 1.56, "Gd": 2.16, "Cu": 1.11, "O": -1.23}, "charges_of_unlike_sites_e": {"Cu1": 1.08, "Cu2": 1.13, "O1": -1.16, "O2": -1.24, "O3": -1.24, "O4": -1.24}, "mean_basin_volumes_Å3": {"Ba": 21.8, "Gd": 13.6, "Cu": 10.5, "O": 12.1}}, "ground_state": {"method": "r²SCAN", "program": "our DFT code", "energy_above_hull_meV_per_atom": 6, "magnetic_order": "antiferromagnetic"}, "run_times": {"this_property": ["Our DFT code, r²SCAN single point with Bader charges (26 atoms, 243 k-points, spin-polarised): 76 s on 16 vCPUs (AMD EPYC)."]}}